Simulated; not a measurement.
{"formula": "Tl2MnSnTe4", "space_group": "I-42m", "property": "Mössbauer parameters", "of": {"nucleus": "119Sn"}, "method": {"name": "r²SCAN+rVV10", "program": "dft", "known_error": "In our tests its isomer shifts missed 27 measured ones by 0.12 mm/s on average, and its splittings were typically a quarter off, and too large for tin(II)."}, "notes": ["The parameters are for atoms at rest. Velocities are for the γ ray of 23.87 keV. The splitting has the sign of eQVzz, for the excited level's tabulated quadrupole moment Q of −132 mb (Stone, IAEA, INDC(NDS)-0833, 2021).", "The hyperfine field rests on the calculated magnetic order, leaves out its orbital and dipolar parts, and isn't given as a value. At Sb in Pd₂MnSb it was 15% too large (Phys. Rev. C 13, OSTI 7362589).", "The isomer shift is against CaSnO₃ or SnO₂, from the density at the nucleus by a straight line that is fitted to the measured shifts of 27 sites. How well it ranks similar crystals hasn't been tested.", "Spin–orbit coupling is left out, which can move the gradients at and beside Tl, Sn and Te. In our tests it moved some heavy elements' by next to nothing, and Bi's in Bi₂Se₃ by over half.", "The gradients are those of the magnetic state, whose order, uneven filling of the orbitals or slight distortion can give a site a gradient or an asymmetry that the structure's symmetry forbids.", "The remaining notes are on the crystal's structure and ground state.", "Without a U, the gap in r²SCAN+rVV10 of a compound with moments on an open d shell can be several times too narrow.", "With spin–orbit coupling a gap in r²SCAN+rVV10 is usually too narrow, so it needn't be nearer the real one than the gap without.", "r²SCAN+rVV10 can choose the wrong magnetic order, or give one to a crystal that really has none."], "structure": {"cell": {"a": 8.52, "c": 7.067}, "sites": [["Tl", "4c", 0, 0.5, 0], ["Mn", "2a", 0, 0, 0], ["Sn", "2b", 0, 0, 0.5], ["Te", "8i", 0.1774, 0.1774, 0.2491]], "relaxed_in": "r²SCAN+rVV10", "starting_structure": "a measured one from the Crystallography Open Database"}, "values": {"sites": {"Sn": {"isomer_shift_mm_per_s": 1.89, "quadrupole_splitting_mm_per_s": 0.0, "Vzz_1e21_V_per_m2": 0.04, "asymmetry": 0, "Vzz_axis": "along c", "contact_hyperfine_field_T": null}}}, "ground_state": {"method": "r²SCAN+rVV10", "program": "dft", "energy_above_hull_meV_per_atom": 0, "magnetic_order": "antiferromagnetic"}, "notes_on_the_results": {"notes": ["At Sn the calculation gives a contact hyperfine field of size 3.6 T.", "By Löwdin's projections, Sn's valence shell holds 1.39 s and 2.28 p electrons, of which the p orbital along the axis of Vzz holds 0.77 electrons, and the two across it 0.75 each on average. These counts move charge from anions to cations, so they compare only between sites with like neighbours, and to about 0.03 electron. In our tests an imbalance of under 0.2 electron followed the gradient poorly. In a few test crystals an s electron was worth about +3.6 mm/s of shift, and a p electron −0.4."]}, "run_times": {"this_property": ["r²SCAN+rVV10 single point with electric field gradients (16 atoms, 72 k-points, spin-polarised): 40 s on 16 vCPUs (AMD EPYC).", "r²SCAN+rVV10 single point (16 atoms, 72 k-points, spin-polarised): 48 s on 16 vCPUs (AMD EPYC).", "Together these used 23 vCPU-minutes."]}}